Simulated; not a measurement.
{"formula": "K2CdHfSe4", "space_group": "P2/m", "property": "refractive index and optical absorption", "method": {"name": "r²SCAN+rVV10 by independent particles, moved to HSE06's gap, without excitons, local fields, phonons or spin–orbit coupling", "program": "dft", "known_error": "In our tests on 54 crystals with direct gaps over 1.2 eV, it missed the refractive index measured below the gap by 3% on average, while Abbe numbers were about a quarter too high, and absorption near the edge was often only half the measured."}, "notes": ["The onsets share the error of HSE06's gap. In our tests on 150 semiconductors to which it gave 1 to 4 eV, HSE06 missed the measured gap by 0.3 eV on average, and was up to about 1 eV too narrow in ionic ones.", "Coordinates of k are in the reciprocal axes of the conventional cell."], "caution": "Some of these results are doubtful; see the notes after them.", "structure": {"cell": {"a": 7.129, "b": 3.984, "c": 7.851, "beta": 108.02}, "sites": [["K", "1a", 0, 0, 0], ["K", "1e", 0.5, 0.5, 0], ["Cd", "1f", 0, 0.5, 0.5], ["Hf", "1g", 0.5, 0, 0.5], ["Se", "2m", 0.2463, 0, 0.6936], ["Se", "2n", 0.2861, 0.5, 0.2962]], "relaxed_in": "r²SCAN+rVV10", "starting_structure": "a calculated one from the Alexandria database"}, "values": {"refractive_index_at_long_wavelengths": 2.54, "electronic_permittivity": 6.46, "refractive_index_at_589_nm": 2.82, "refractive_index_at_589_nm_by_polarisation": {"perpendicular to the ab plane": 2.53, "along b": 2.91, "along a": 3.01}, "birefringence_at_long_wavelengths": 0.3, "birefringence_at_589_nm": 0.481, "abbe_number": null, "onset_of_direct_absorption_at_1_per_μm_eV": 1.59, "onset_above_band_gap_eV": 0.15, "onset_of_direct_absorption_at_10_per_μm_eV": 2.78, "direct_absorption_at_589_nm_per_μm": 0.94, "efficiency_of_an_ideal_solar_cell_0.5_μm_thick_by_direct_absorption_percent": 22.0}, "ground_state": {"method": "r²SCAN+rVV10", "program": "dft", "energy_above_hull_meV_per_atom": 17, "magnetic_order": "none"}, "notes_on_the_results": {"notes": ["Every transition is moved up by 0.44 eV, which makes the least direct gap 1.55 eV, as in HSE06. The band gap in HSE06 is 1.44 eV, and without phonons nothing is absorbed between the two.", "The transition across r²SCAN+rVV10's least direct gap, at the zone-boundary point k = (0.5, 0, −0.5), is weak: its Kane energy 2|p|²/m is 0.25 eV, as a mean over polarisations. The first transition at that point whose mean Kane energy is 1 eV or more lies 1.36 eV higher.", "Some polarisation reaches 1 per μm at 1.55 eV, and at 2.67 eV all of them do, a spread of 1.12 eV. The first polarisation lies along b and the last at 4° from c, 90° apart.", "Up to 9 eV, the mean ε₂, smoothed by 0.1 eV, has peaks of 0.46 at 1.7 eV, 8.1 at 3.4 eV and 8.9 at 6.2 eV.", "Light of 589 nm lies above the direct gap, so the index there is the real part of a complex one, which we haven't tested and which can change fast with the wavelength. The mean index rises by 0.4473 from 656 to 486 nm, for an Abbe number of 4.1, which doesn't count, since the crystal absorbs at or near those wavelengths.", "Sunlight (AM1.5G) offers 31.3 mA/cm² above the band gap of 1.44 eV, of which a film 500 nm thick on a mirror, with no reflection at its front, absorbs 21.1 by direct transitions. With only the radiative loss of a perfect absorber with that gap, a film's efficiency would be 22.0%.", "The remaining notes are on the crystal's structure and ground state.", "At its size, the gap in r²SCAN+rVV10 is typically 20 to 40% too narrow, by our tests, and can be under half the real one."]}, "run_times": {"this_property": ["HSE06 single point with band energies (8 atoms, 72 k-points, bands at 7 k-points): 46 s on 16 vCPUs (Intel Xeon).", "r²SCAN+rVV10 single point with independent-particle optics (8 atoms, 80 k-points, 108 bands, k·p interpolation between the k-points): 56 s on 4 vCPUs (Intel Xeon).", "r²SCAN+rVV10 single point with independent-particle optics (8 atoms, 80 k-points, 1 k-point for the optics, 18 empty bands): 31 s on 4 vCPUs (Intel Xeon).", "Together these used 18 vCPU-minutes."]}}